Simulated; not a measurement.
{"formula": "LaScPt2Ga", "space_group": "I-4m2", "property": "electric field gradients and quadrupole couplings", "method": {"name": "r²SCAN", "program": "dft", "known_error": "These runs use's own PAW data, which differ from the ground state's."}, "notes": ["The gradients are for atoms at rest. Vzz is the tensor's principal value of largest size. A coupling is the size of eQVzz/h, for the isotope's tabulated quadrupole moment Q (Stone, IAEA, INDC(NDS)-0833, 2021).", "Spin–orbit coupling is left out, which can move the gradients at and beside Pt. In our tests it moved some heavy elements' by next to nothing, and Bi's in Bi₂Se₃ by over half.", "We haven't compared a gradient at Pt with measurement, so the known error doesn't cover it."], "caution": "Some of these results are doubtful; see the notes after them.", "values": {"sites": {"La": {"Vzz_1e21_V_per_m2": 14.0, "asymmetry": 0.0, "isotope": "139La", "quadrupole_coupling_size_MHz": 69.6, "highest_NQR_line_MHz": 14.9}, "Sc": {"Vzz_1e21_V_per_m2": 1.88, "asymmetry": 0.0, "isotope": "45Sc", "quadrupole_coupling_size_MHz": 10.0, "highest_NQR_line_MHz": 2.14}, "Pt": {"Vzz_1e21_V_per_m2": 33.8, "asymmetry": 0.73, "Vzz_axis": "at right angles to c"}, "Ga": {"Vzz_1e21_V_per_m2": 1.03, "asymmetry": 0.0, "isotope": "69Ga", "quadrupole_coupling_size_MHz": 4.28, "highest_NQR_line_MHz": 2.14}}}, "structure": {"cell": {"a": 4.156, "c": 12.167}, "sites": [["La", "2a", 0, 0, 0], ["Sc", "2c", 0, 0.5, 0.25], ["Pt", "4e", 0, 0, 0.3882], ["Ga", "2d", 0, 0.5, 0.75]], "relaxed_in": "r²SCAN", "starting_structure": "a calculated one from the Alexandria database"}, "ground_state": {"method": "r²SCAN", "program": "dft", "energy_above_hull_meV_per_atom": 55, "magnetic_order": "none"}, "notes_on_the_results": {"notes": ["By Löwdin's projections in the DFT code, Pt's d orbitals hold 8.98 electrons, and dxy + dx²−y² − (dxz + dyz)/2 − dz² is −0.01, with z along the axis of Vzz. These counts move charge from anions to cations, so they compare only between sites with like neighbours, and to about 0.03 electron. A positive imbalance makes Vzz more positive, but uneven p orbitals, which aren't counted, often outweigh it.", "The gradient at Pt is what is left of large parts that cancel.", "At La, Sc and Ga, a coarser mesh of k-points may change the gradient by up to a quarter, or by 0.04 × 10²¹ V/m² where it is small."]}, "run_times": {"this_property": ["r²SCAN single point with electric field gradients (5 atoms, 4,000 k-points): 2.1 min on 4 vCPUs (Intel Xeon).", "r²SCAN single point with electric field gradients on a coarser k-mesh as a check (5 atoms, 1,944 k-points): 40 s on 4 vCPUs (Intel Xeon).", "r²SCAN single point (5 atoms, 800 k-points): 19 s on 4 vCPUs (AMD EPYC).", "Together these used 12 vCPU-minutes."]}}